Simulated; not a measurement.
{"formula": "K7O2BrCl2", "space_group": "I4/mmm", "property": "relaxed structure and formation energy", "method": {"name": "r²SCAN+rVV10", "program": "dft"}, "notes": ["A learned potential took the relaxation's first steps, and DFT finished it. No distortion of lower symmetry was looked for, except any that an order of spins or orbitals brings, so the crystal may be unstable against one.", "The hull is built from a list of measured and predicted phases of these elements, in the same method. Most of those were relaxed by a learned potential and then loosely by DFT, which in a few left the potential's cell as it was.", "A label such as K1 counts that element's sites, in the structure's order.", "The formation energy is relative to bcc K, O₂ molecules, solid Br₂ and Cl₂ molecules.", "Our list of phases has no other structure of this formula, so none was compared.", "The gap in r²SCAN+rVV10 is typically 20 to 30% too narrow, by our tests."], "values": {"formation_energy_eV_per_atom": -1.681, "energy_above_hull_meV_per_atom": 21, "cohesive_energy_eV_per_atom": 3.04, "band_gap_eV": 1.23, "gap_is_direct": true, "least_direct_gap_eV": 1.23, "density_g_per_cm3": 2.25, "volume_Å3_per_atom": 28.03, "magnetic_order": "none", "dimensions_of_bonding": 3, "is_polar": false, "nearest_neighbours_Å": {"K–O": 2.49, "K–Cl": 3.12, "K–Br": 3.6}, "neighbours": {"K1": "2 O at 2.60 Å (180° apart), 4 Br at 3.60 Å and 8 K at 3.61 Å [KO₂Br₄ octahedron]", "K2": "1 O at 2.49 Å, 5 Cl (1 at 3.12 and 4 at 3.62 Å) and 4 K at 3.60 Å [KOCl₅ octahedron, uneven bonds, angles 84 to 96°]", "K3": "2 O at 2.55 Å (178° apart), 2 Cl at 3.36 Å, 8 K (6 at 3.60 and 2 at 3.61 Å) and 2 Br at 3.61 Å [KO₂Cl₂Br₂ octahedron, angles 86 to 99°]", "O": "6 K (1 at 2.49, 4 at 2.55 and 1 at 2.60 Å)", "Br": "12 K (4 at 3.60 and 8 at 3.61 Å)", "Cl": "9 K (1 at 3.12, 4 at 3.36 and 4 at 3.62 Å)"}, "lowest_mixture_of_other_formulas": [{"formula": "K2O", "space_group": "Fm-3m", "share_of_atoms": 0.438, "formation_energy_eV_per_atom": -1.214, "structure_is_from": "the Materials Project"}, {"formula": "KCl", "space_group": "Fm-3m", "share_of_atoms": 0.333, "formation_energy_eV_per_atom": -2.288, "structure_is_from": "the Materials Project"}, {"formula": "K6OBr4", "space_group": "R-3c", "share_of_atoms": 0.229, "formation_energy_eV_per_atom": -1.779, "structure_is_by_analogy": true}], "energy_above_that_mixture_meV_per_atom": 21}, "structure": {"cell": {"a": 5.094, "c": 25.925}, "sites": [["K", "2a", 0, 0, 0], ["K", "4e", 0, 0, 0.1965], ["K", "8g", 0, 0.5, 0.0986], ["O", "4e", 0, 0, 0.1004], ["Br", "2b", 0, 0, 0.5], ["Cl", "4e", 0, 0, 0.317]], "relaxed_in": "r²SCAN+rVV10", "before_relaxation": {"source": "a calculated one from the Alexandria database", "space_group": "I4/mmm", "cell": {"a": 5.224, "c": 26.538}, "sites": [["K", "2a", 0, 0, 0], ["K", "4e", 0, 0, 0.1962], ["K", "8g", 0, 0.5, 0.0995], ["O", "4e", 0, 0, 0.1006], ["Br", "2b", 0, 0, 0.5], ["Cl", "4e", 0, 0, 0.3156]]}}, "notes_on_the_results": {"notes": ["No moments survive from a start with parallel spins.", "The band gap is direct, at Γ."], "on_the_method": {"known_error": "On compounds with a large volume per atom in our tests, it missed measured formation enthalpies by 0.06 eV per atom and volumes by 1.7% on average. Its competing phases and elements may have used any of our builds. Put on one zero, their energies agreed within 0.13 meV per atom in nine of ten, but about one magnetic run in fifty ended in another state."}}, "run_times": {"relaxation_and_ground_state": ["The learned potential PET-MAD, first guess at the structure, which DFT may not use (12 atoms): 16 s on 4 vCPUs (AMD EPYC).", "r²SCAN+rVV10 single point, 2 runs (12 atoms): 6 s (100 k-points) and 11 s (25 k-points, spin-polarised) on 4 vCPUs.", "r²SCAN+rVV10 relaxation (12 atoms, 25 k-points, 6 steps): 27 s on 4 vCPUs (Intel Xeon).", "r²SCAN+rVV10 single point with band energies, 2 runs (12 atoms, 25 k-points): 7 s (bands at 31 k-points) and 10 s (bands at 3 k-points) on 4 vCPUs.", "Together these used 5.1 vCPU-minutes."]}}